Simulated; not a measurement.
{"property": "core-level binding energies and their shifts (XPS)", "surface": "hydroxylated anatase TiO₂(001), with 4.7 terminal OH per nm²", "species": "Hf(OMe)4 (tetramethoxohafnium), adsorbed whole. Its Hf is bonded to 2 O of the surface; 3 of its O are each bonded to 1 Ti of the surface. Within the slab 1 Ti–O bond formed.", "structure_from": "r²SCAN+rVV10 in our DFT code relaxed it, after a search with a learned potential. It's the lowest structure found in which the adsorbate stays whole, and its reactions, which may lead lower, weren't searched for. In that functional it lies at -2.80 eV from the clean slab and the free adsorbate.", "series": ["Core levels after adsorption of compounds of Hf on hydroxylated anatase TiO₂(001), with 4.7 terminal OH per nm², changing the ligands", "Core levels after adsorption of Hf(OMe)4 on hydroxylated crystalline oxides, changing the oxide"], "slab": "The slab was cut from the bulk crystal, with 4 trilayers, of which the lowest 2 are held. Split water has opened every third row of its Ti–O–Ti bridges, at places that were sought with the learned potential PET-MAD and ranked in r²SCAN+rVV10. Its back has the same ending, which is held too. Here its cell has 24 H, 82 O, 36 Ti, Hf and 4 C in all, on 1.28 nm², which makes 0.78 of the added species per nm². The spacing of the opened rows is this cell's, and the slab leaves out the real clean face's reconstruction. One OH in six gives no hydrogen bond.", "definition": "A binding energy is the energy that takes one electron out of that atom's core shell, with the other electrons relaxed and the nuclei held, as in the main line of an X-ray photoelectron spectrum (XPS). It counts from the clean face's vacuum level, with the substrate's own lines held where they are on the clean face, as spectra are aligned in practice. A measured spectrum counts from the sample's Fermi level, and so lies several eV lower, so it's the distances between the lines here, the substrate's included, that compare with one. A shift is this line less the other, so that a positive one is a higher binding energy. Its initial-state part is the change in the depth of the shell's Kohn–Sham level without a hole, and its final-state part is the rest, which is negative where the hole is better screened. Satellites, multiplets and vibrations are left out.", "method": "Plane-wave PAW DFT in VASP 6.6.1, in r²SCAN, HSE06 and PBEsol, all on that one structure, with a cutoff of 450 eV, real-space projectors, Gaussian smearing of 0.05 eV, a shifted 2×2 mesh, and the Coulomb kernel cut off across the vacuum. The PAW files are H, O, Ti_sv, Hf_sv_GW and C. Each energy is the difference of two self-consistent total energies, with and without the hole (ΔSCF). The hole is spherical and has no spin, and the rest of the core is frozen. The runs have no spin. The electron leaves the slab. Our own classical correction turns the thin slab, with a hole in every cell, into a thick solid with one hole. It treats the hole as a charge in a layered dielectric (after Komsa and Pasquarello, Phys. Rev. Lett. 110, 095505, 2013), whose permittivity is the slab's own answer to a field in r²SCAN. With a hole the bands' fillings are held, with few or no empty bands, so VASP's warnings of too few bands and of their order are expected. The energy is minimised until a step gains under 3 meV, or for at most 16 steps (twice, if those still gain over 30), in PBEsol from the ground state's orbitals, and then in each other functional from the last one's. That aims at the state which grows out of the ground state, though where the hole pulls an empty level down, electrons can drift into it. HSE06 took one point of that mesh, plus r²SCAN's change from there to the whole mesh. Charges are Bader's, from critic2, and count the hole's own. They're only a rough guide to a shift, since a hole makes its atom's basin swell, and the border between two atoms of one element moves easily. So a species' gain of Bader electrons overstates what the hole draws from the slab, most of all where its atom is bonded to the surface. A bond here is a distance within about 0.4 Å of the sum of two covalent radii.", "scale": "The calculation gives only differences, so each functional is made to match one measured line of each element, which no shift depends on: Hf 4f7/2 at 14.2 eV from the Fermi level in hafnium (as given by the X-Ray Data Booklet), with HSE06 made to match r²SCAN on HfCl4 gas instead; O 1s at 539.9 eV in H2O gas (as given by Ozaki et al., 2016); C 1s at 290.84 eV in CH4 gas (as given by Wang and Chong, 2025); Ti 2p3/2 at 453.8 eV from the Fermi level in titanium (as given by the X-Ray Data Booklet), with HSE06 made to match r²SCAN on TiCl4 gas instead. ", "known_errors": "Our lab check was on OH, water and small molecules on oxides, half of them on TiO₂. r²SCAN missed 14 measured shifts between two lines of one element in one sample by 0.30 eV on average, or 11% of their mean size (HSE06 by 0.31 eV and PBEsol by 0.29 eV), and by 1.1 at most, and had the right sign in 14 of the 14 of 0.2 eV or more. It missed 4 distances between lines of unlike elements by 0.34 eV on average, or 0.16% (HSE06 by 0.26 eV and PBEsol by 0.53 eV), and by 0.5 at most. That met our own marks. It had no case like this one, with such a species on this sort of substrate, so these values' errors may be larger. A transition metal's own line in a compound is less sure: r²SCAN missed 6 measured shifts of Ti, Cr, Fe and Co between gases by 0.45 eV on average, or 18% (HSE06 by 0.30 eV). The scale of Hf and Ti is set in a metallic crystal, and carries over to other materials less well. On such scales r²SCAN's binding energies of gases were off from measurements by -0.1 to +0.1 eV for Sn, -1.2 to -0.3 eV for Ti, -1.1 to -0.3 eV for Cr, +0.3 to +0.4 eV for Fe and +0.2 to +0.9 eV for Co (at most 0.3%), and no other element was tested. A distance between such a line and another element's has that error too, and shifts between like compounds should be surer. On the molecules by which we chose the PAW files, r²SCAN's shifts differed on average from those of all-electron PySCF, whose whole core relaxes, by 0.04 eV for Hf (2%; 3 molecules; 0.25 eV in the final-state part alone), 0.03 eV for O (2%; 8 molecules; 0.05 eV in the final-state part alone), 0.05 eV for C (1%; 10 molecules; 0.03 eV in the final-state part alone) and 0.09 eV for Ti (3%; 3 molecules; 0.10 eV in the final-state part alone). In tests on a few insulators and semiconductors, a line moved by 0.03 eV on average and 0.16 at most with the holes twice as far apart, at the same coverage (21 holes, in PBEsol); by 0.03 eV on average and 0.10 at most with a thicker slab (9 holes, in PBEsol); by 0.01 eV on average and 0.08 at most with a finer k-mesh (15 holes, in PBEsol); by 0.03 eV on average and 0.13 at most with a cutoff of 600 eV and exact projectors (9 holes, in r²SCAN). Between our thin slabs of one compound, the distance of the substrate's own lines from each other varies by up to about 0.4 eV (0.7 in SrTiO₃). No shift of a surface species from a free molecule was checked against measurements, and such a one also has the error of the face's vacuum level. The lines are for this coverage, and include the field of the species in the other cells. In three PBEsol tests outside metals, a quarter of the coverage moved a line by 0.14 to 0.37 eV, or 14 to 27% of the species' change to the vacuum level. A line also depends on its structure: bonds 0.02 Å shorter moved one molecule's Hf 4f by 0.22 eV.", "substrate": {"about": "Its own lines are of a hole on one atom near the clean slab's middle, which is only 5 Å under its outermost atoms, moved by their initial-state shifts to the mean of that element's atoms there.", "binding_energy_eV": {"Ti 2p3/2": {"r²SCAN": 463.5, "HSE06": 463.84, "PBEsol": 463.03}, "O 1s": {"r²SCAN": 535.65, "HSE06": 535.76, "PBEsol": 535.69}}, "standard_deviation_of_those_atoms'_levels_in_r²SCAN_eV": {"Ti": 0.06, "O": 0.12}, "electronic_permittivity_in_the_slab's_middle_in_r²SCAN": 5.7, "change_of_the_vacuum_level_from_the_clean_face's_in_r²SCAN_eV": -1.06}, "lines": [{"line": "Hf 4f7/2", "atom": "Hf1", "which_is": "Hf in Hf(OMe)4, bonded to 4 O, and to 2 O of the surface", "atoms_like_it_with_itself": 1, "bond_lengths_ang": {"O": [1.92, 2.06, 2.12, 2.17], "surface O": [2.12, 2.18]}, "height_over_the_clean_face's_outermost_heavy_atom_ang": 0.3, "binding_energy_eV": {"r²SCAN": 22.26, "HSE06": 22.32, "PBEsol": 21.82}, "shifts": [{"from": "free Hf(OMe)4's Hf bonded to 4 O", "eV": {"r²SCAN": 0.73, "HSE06": 0.78, "PBEsol": 0.62}, "initial-state_part_in_r²SCAN_eV": 2.19, "final-state_part_in_r²SCAN_eV": -1.46}], "in_r²SCAN": {"bader_charge_without_and_with_the_hole_e": [2.63, 2.77], "species'_gain_of_bader_electrons_with_the_hole": 0.39, "correction_for_the_hole's_images_already_included_eV": 2.66}}, {"line": "O 1s", "atom": "O2", "which_is": "O in Hf(OMe)4, bonded to C and Hf, and to Ti of the surface", "atoms_like_it_with_itself": 3, "bond_lengths_ang": {"C": [1.41], "Hf": [2.12], "surface Ti": [2.07]}, "height_over_the_clean_face's_outermost_heavy_atom_ang": 0.3, "binding_energy_eV": {"r²SCAN": 537.22, "HSE06": 537.28, "PBEsol": 537.26}, "shifts": [{"from": "the substrate's own line", "eV": {"r²SCAN": 1.57, "HSE06": 1.52, "PBEsol": 1.57}, "initial-state_part_in_r²SCAN_eV": 0.46, "final-state_part_in_r²SCAN_eV": 1.11}, {"from": "free Hf(OMe)4's O bonded to C and Hf", "eV": {"r²SCAN": 0.33, "HSE06": 0.41, "PBEsol": 0.25}, "initial-state_part_in_r²SCAN_eV": 1.91, "final-state_part_in_r²SCAN_eV": -1.58}], "in_r²SCAN": {"bader_charge_without_and_with_the_hole_e": [-1.22, -0.73], "species'_gain_of_bader_electrons_with_the_hole": 0.25, "range_of_the_like_atoms'_initial-state_shifts_from_this_one_eV": [-0.11, 0.22], "correction_for_the_hole's_images_already_included_eV": 2.63}}, {"line": "C 1s", "atom": "C3", "which_is": "C in Hf(OMe)4, bonded to 3 H and O", "atoms_like_it_with_itself": 4, "bond_lengths_ang": {"H": [1.09, 1.09, 1.09], "O": [1.43]}, "height_over_the_clean_face's_outermost_heavy_atom_ang": 1.4, "binding_energy_eV": {"r²SCAN": 291.79, "HSE06": 291.87, "PBEsol": 291.67}, "shifts": [{"from": "free Hf(OMe)4's C bonded to 3 H and O", "eV": {"r²SCAN": -0.18, "HSE06": -0.14, "PBEsol": -0.27}, "initial-state_part_in_r²SCAN_eV": 1.17, "final-state_part_in_r²SCAN_eV": -1.35}], "in_r²SCAN": {"bader_charge_without_and_with_the_hole_e": [0.41, -0.6], "species'_gain_of_bader_electrons_with_the_hole": 0.2, "range_of_the_like_atoms'_initial-state_shifts_from_this_one_eV": [-0.12, 0.07], "correction_for_the_hole's_images_already_included_eV": 2.78}}, {"line": "O 1s", "atom": "O4", "which_is": "O in Hf(OMe)4, bonded to C and Hf", "atoms_like_it_with_itself": 1, "bond_lengths_ang": {"C": [1.4], "Hf": [1.92]}, "height_over_the_clean_face's_outermost_heavy_atom_ang": 2.1, "binding_energy_eV": {"r²SCAN": 536.96, "HSE06": 536.95, "PBEsol": 537.05}, "shifts": [{"from": "the substrate's own line", "eV": {"r²SCAN": 1.31, "HSE06": 1.19, "PBEsol": 1.36}, "initial-state_part_in_r²SCAN_eV": -0.14, "final-state_part_in_r²SCAN_eV": 1.45}, {"from": "free Hf(OMe)4's O bonded to C and Hf", "eV": {"r²SCAN": 0.07, "HSE06": 0.07, "PBEsol": 0.05}, "initial-state_part_in_r²SCAN_eV": 1.3, "final-state_part_in_r²SCAN_eV": -1.23}], "in_r²SCAN": {"bader_charge_without_and_with_the_hole_e": [-1.21, -0.7], "species'_gain_of_bader_electrons_with_the_hole": 0.26, "correction_for_the_hole's_images_already_included_eV": 2.88}}, {"line": "Ti 2p3/2", "atom": "Ti5", "which_is": "surface Ti bonded to 5 O, and to O of the species", "atoms_like_it_with_itself": 3, "bond_lengths_ang": {"O": [1.83, 1.94, 1.94, 1.98, 2.03], "species O": [2.07]}, "height_over_the_clean_face's_outermost_heavy_atom_ang": -1.6, "binding_energy_eV": {"r²SCAN": 463.4, "HSE06": 463.74, "PBEsol": 462.92}, "shifts": [{"from": "the substrate's own line", "eV": {"r²SCAN": -0.1, "HSE06": -0.1, "PBEsol": -0.11}, "initial-state_part_in_r²SCAN_eV": -0.15, "final-state_part_in_r²SCAN_eV": 0.05}], "in_r²SCAN": {"bader_charge_without_and_with_the_hole_e": [2.33, 2.11], "range_of_the_like_atoms'_initial-state_shifts_from_this_one_eV": [-0.09, 0.14], "correction_for_the_hole's_images_already_included_eV": 2.43}}, {"line": "O 1s", "atom": "O6", "which_is": "surface O bonded to 2 Ti, and to Hf of the species", "atoms_like_it_with_itself": 1, "bond_lengths_ang": {"Ti": [1.83, 2.03], "species Hf": [2.18]}, "height_over_the_clean_face's_outermost_heavy_atom_ang": -1.4, "binding_energy_eV": {"r²SCAN": 535.49, "HSE06": 535.58, "PBEsol": 535.56}, "shifts": [{"from": "the substrate's own line", "eV": {"r²SCAN": -0.16, "HSE06": -0.18, "PBEsol": -0.13}, "initial-state_part_in_r²SCAN_eV": -0.4, "final-state_part_in_r²SCAN_eV": 0.24}], "in_r²SCAN": {"bader_charge_without_and_with_the_hole_e": [-1.18, -0.76], "correction_for_the_hole's_images_already_included_eV": 2.45}}, {"line": "O 1s", "atom": "O7", "which_is": "surface O bonded to 2 Ti, and to Hf of the species", "atoms_like_it_with_itself": 1, "bond_lengths_ang": {"Ti": [1.83, 2.03], "species Hf": [2.12]}, "height_over_the_clean_face's_outermost_heavy_atom_ang": -1.1, "binding_energy_eV": {"r²SCAN": 536.31, "HSE06": 536.4, "PBEsol": 536.31}, "shifts": [{"from": "the substrate's own line", "eV": {"r²SCAN": 0.65, "HSE06": 0.64, "PBEsol": 0.62}, "initial-state_part_in_r²SCAN_eV": 0.23, "final-state_part_in_r²SCAN_eV": 0.42}], "in_r²SCAN": {"bader_charge_without_and_with_the_hole_e": [-1.21, -0.76], "correction_for_the_hole's_images_already_included_eV": 2.46}}, {"line": "Ti 2p3/2", "atom": "Ti8", "which_is": "surface Ti bonded to 6 O", "atoms_like_it_with_itself": 1, "bond_lengths_ang": {"O": [1.8, 1.88, 1.92, 2.08, 2.1, 2.11]}, "height_over_the_clean_face's_outermost_heavy_atom_ang": -1.5, "binding_energy_eV": {"r²SCAN": 463.46, "HSE06": 463.74, "PBEsol": 463.0}, "shifts": [{"from": "the substrate's own line", "eV": {"r²SCAN": -0.04, "HSE06": -0.1, "PBEsol": -0.03}, "initial-state_part_in_r²SCAN_eV": -0.23, "final-state_part_in_r²SCAN_eV": 0.19}], "in_r²SCAN": {"bader_charge_without_and_with_the_hole_e": [2.33, 2.13], "correction_for_the_hole's_images_already_included_eV": 2.41}}, {"line": "O 1s", "atom": "O9", "which_is": "surface O bonded to H and 2 Ti", "atoms_like_it_with_itself": 1, "bond_lengths_ang": {"H": [0.97], "Ti": [2.03, 2.1]}, "height_over_the_clean_face's_outermost_heavy_atom_ang": -1.2, "binding_energy_eV": {"r²SCAN": 536.84, "HSE06": 536.92, "PBEsol": 536.76}, "shifts": [{"from": "the substrate's own line", "eV": {"r²SCAN": 1.19, "HSE06": 1.17, "PBEsol": 1.08}, "initial-state_part_in_r²SCAN_eV": 0.02, "final-state_part_in_r²SCAN_eV": 1.17}], "in_r²SCAN": {"bader_charge_without_and_with_the_hole_e": [-1.3, null], "correction_for_the_hole's_images_already_included_eV": 2.43}}], "agreement_of_the_functionals": {"shifts_whose_sign_they_agree_on": 8, "shifts_whose_sign_they_disagree_on": 0, "other_shifts_within_0.1_eV_of_zero_in_one_or_more": 3, "their_mean_span": "0.09 eV, or 15% of the shifts' mean size"}, "clean_face's_top_atoms'_binding_energies_in_r²SCAN_eV": ["O bonded to H and Ti, 0.1 Å deep: 536.17", "O bonded to H and Ti, 0.1 Å deep: 536.97", "Ti bonded to 5 O, 1.7 Å deep: 463.21", "O bonded to 2 Ti, 0.9 Å deep: 535.73", "O bonded to 3 Ti, 1.9 Å deep: 535.79", "O bonded to 3 Ti, 3.5 Å deep: 535.63"], "structure": {"about": "In Å, with z along the outward normal. The atoms with lines are numbered, and the rest of the species and the slab's nearest atoms follow.", "cell_ang": [[11.325, 0.0, 0.0], [0.0, 11.325, 0.0], [0.0, 0.0, 26.0]], "atoms": ["Hf1 0.00 0.00 0.00", "O2 -0.99 -1.87 0.08", "C3 -1.96 2.28 1.15", "O4 0.30 -0.24 1.89", "Ti5 -1.62 -2.06 -1.88", "O6 -1.36 -0.26 -1.69", "O7 1.63 -0.33 -1.32", "Ti8 -1.62 -6.05 -1.72", "O9 -2.04 -4.00 -1.46", "C 1.33 2.71 0.95", "O 1.48 1.57 0.11", "H 2.27 3.25 1.03", "H 0.57 3.39 0.55", "H 1.01 2.37 1.94", "O -1.46 1.44 0.10", "H -3.05 2.18 1.19", "H -1.53 1.96 2.09", "H -1.70 3.32 0.95", "C 1.17 -0.23 2.99", "H 1.38 -1.26 3.30", "H 0.70 0.30 3.83", "H 2.11 0.26 2.74", "C -0.91 -2.85 1.10", "H -1.85 -3.39 1.16", "H -0.08 -3.53 0.90", "H -0.73 -2.35 2.06", "H -3.01 -4.01 -1.43", "O -1.81 -7.83 -1.60", "Ti 2.10 -2.00 -1.86", "O -1.11 -5.94 0.09", "H -1.26 -5.06 0.43", "O 0.21 -5.95 -2.30", "O -3.53 -1.97 -2.25", "O 0.22 -2.47 -2.30", "O -1.68 -2.21 -3.85", "Ti 2.04 1.60 -1.82", "Ti -1.77 1.72 -1.91", "O -3.64 -5.95 -2.20", "O -1.72 -5.95 -3.83", "H 0.92 -5.63 0.07", "H 2.06 -3.94 -0.20", "O 0.17 1.73 -2.28", "O 2.24 3.39 -1.56", "O 2.16 -2.95 -0.37", "O 1.84 -5.47 -0.21", "O -1.72 1.61 -3.88", "O -3.60 1.51 -2.27", "Ti 0.21 -2.24 -4.23", "O 3.90 1.38 -2.25", "O 3.98 -1.94 -2.26"]}, "run_times": ["the ground state of a slab in VASP, in PBEsol and then r²SCAN, with its answer to a field (147 atoms): 1,407 s on 16 vCPUs (AMD EPYC).", "the ground state of a slab in VASP, in PBEsol and then r²SCAN and then HSE06 (147 atoms): 5,361 s on 16 vCPUs (AMD EPYC).", "a core hole of a slab in VASP, in PBEsol and then r²SCAN, 9 runs (147 atoms): 662 to 1,782 s each on 16 vCPUs (AMD EPYC, Intel Xeon).", "a core hole of a slab in VASP, in PBEsol and then r²SCAN and then HSE06, 9 runs (147 atoms): 3,417 to 6,525 s each on 16 vCPUs (AMD EPYC, Intel Xeon)."]}